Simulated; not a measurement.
{"formula": "Rh2SnP", "space_group": "Pmmn", "property": "plasma frequency and Fermi velocity", "method": {"name": "r²SCAN", "program": "The DFT code and BoltzTraP2 26.3.1", "known_error": "In our tests on 28 metals, its plasma frequencies missed the measured ones by 13% in the median and were mostly too high, most of all in the magnets Fe and FeSn, at 1.7 and 2.6 times the measured."}, "notes": ["BoltzTraP2 interpolated the bands from 684 irreducible k-points. The sums over the Fermi surface are at 300 K, without spin–orbit coupling. The plasma frequency is Drude's, unscreened. All electrons are taken to have one mean free path λ, which isn't calculated. Correlations that make electrons heavier are left out."], "values": {"plasma_frequency_eV": 4.7, "rms_fermi_velocity_1e5_m_per_s": 5.68, "resistivity_times_mean_free_path_1e-16_ohm_m2": 14.1, "lowest_plasma_frequency_eV": 4.11, "highest_plasma_frequency_eV": 5.6, "resistivity_times_mean_free_path_along_best_axis_1e-16_ohm_m2": 9.61, "resistivity_times_mean_free_path_along_worst_axis_1e-16_ohm_m2": 20.5}, "structure": {"origin_choice": 2, "cell": {"a": 3.681, "b": 5.593, "c": 6.374}, "sites": [["Rh", "4e", 0.25, 0.0054, 0.19], ["Sn", "2a", 0.25, 0.25, 0.5741], ["P", "2b", 0.25, 0.75, 0.9025]], "relaxed_in": "r²SCAN", "starting_structure": "a calculated one from the Open Quantum Materials Database"}, "ground_state": {"method": "r²SCAN", "program": "dft", "energy_above_hull_meV_per_atom": 29, "magnetic_order": "none"}, "notes_on_the_results": {"notes": ["The plasma frequency is 5.60 eV along a, 4.24 along c and 4.11 along b, with a root mean square of 4.70. On their own k-mesh, these sums have 0.43 states per eV and atom at the Fermi level.", "The resistivity times λ is 9.61 × 10⁻¹⁶ Ω m² along a, 16.9 along c and 20.5 along b, with a harmonic mean of 14.1.", "The remaining notes are on the crystal's structure and ground state.", "The crystal lies 29 meV per atom above another structure of this formula, one from Alexandria in space group P2_1/c."]}, "run_times": {"this_property": ["r²SCAN single point with band energies (8 atoms, 324 k-points, bands at 105 k-points): 19 s on 4 vCPUs (AMD EPYC).", "r²SCAN single point with band energies, 4 runs (8 atoms, 324 k-points): from 8 s (bands at 684 k-points) to 13 s (bands at 320 k-points) on 16 vCPUs, summing to 40 s.", "BoltzTraP2, band interpolation and Boltzmann transport, 3 runs (8 atoms, 6 bands): from 6 s (105 irreducible k-points) to 9 s (684 irreducible k-points) on 4 vCPUs (AMD EPYC), summing to 22 s.", "Together these used 13 vCPU-minutes."]}}